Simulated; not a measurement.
{"title": "Hf dissolved in Ni₃Si", "series": ["Guests in Ni₃Si, on the Ni site", "Guests in Ni₃Si, on the Si site", "Hf in silicides, on a metal's site", "Hf in silicides, on a non-metal's site"], "method": "Plane-wave PAW DFT in our DFT code, in a neutral periodic cell of the ideal crystal, of fixed size, at 0 K, with no zero-point energy or spin–orbit coupling. The learned potential PET-MAD-S 1.6 proposed starting structures, and gives none of the values. r²SCAN relaxed them with quicker settings: a 2×2×2 k-mesh, a smearing of 0.2 eV, coarser grids, larger cores for a host's late metals, and plane waves that fade out around 390 eV. r²SCAN's energies are single points at those structures, on a 7×7×7 mesh (interpolated from a coarser one) with that cutoff at 510 eV and a search for lower electronic and magnetic states, and are extrapolated from a smearing of 0.1 eV to none. PBEsol, RPBE and optB86b-vdW gave single points on the coarse mesh, with spin only where r²SCAN has moments and with those structures stretched to each one's own lattice, and take r²SCAN's correction for the mesh.", "definitions": "A solution energy is that of putting one guest atom in the crystal, and is positive where that costs energy. The guest comes from hexagonal close-packed Hf. A removed host atom goes to a reservoir at either of two limits. Each is where the host meets that pure element (face-centred cubic Ni; diamond-cubic Si) or, if that comes first, where the other element's vacancies cost nothing. Each method has its own limits, which are named as in r²SCAN. These are outer bounds, which ignore antisites, the host's other compounds and any that the guest would form. A relaxation volume is by how much the defect would swell a free crystal, from the cell's pressure. The strain energy is roughly what that swelling would take off the solution energy, and hasn't been taken off. A route's highest saddle includes the making of any vacancy, and so is its activation energy in equilibrium, along its easiest direction. Routes and sites that aren't listed aren't compared, and may be lower.", "known_errors": "These solution energies haven't been checked against measurements. In compounds, activation energies were on average 51% off the measured ones, and 9 of 10 were too high. That misses our mark for the values. In tests, a final mesh 1.6 times as dense moved 9 solution energies by 0.03 eV on average (0.9% of their size, and 0.06 eV at most). Cells of twice the size moved 15 solution energies by 0.05 eV on average (1.4% of their size, and 0.19 eV at most). VASP in our DFT code's place moved 9 solution energies by 0.01 eV on average (0.3% of their size, and 0.03 eV at most).", "doubts": ["Some of these results are doubtful; see the notes after them."], "host": {"name": "Ni₃Si", "structure": "Cu₃Au type", "space_group": "Pm-3m (221)", "r²SCAN lattice constants, Å": [3.464, 3.464, 3.464], "r²SCAN bulk modulus, GPa": 240, "supercell": "108 sites, at least 10.39 Å from their images", "formation energy, eV per atom": {"r²SCAN": -0.43, "PBEsol": -0.53, "RPBE": -0.43, "optB86b-vdW": -0.45}, "r²SCAN mean Bader charges, e": {"Ni": -0.16, "Si": 0.47}, "r²SCAN chemical potentials, in eV from the pure elements'": {"Ni-rich": {"Ni": 0.0, "Si": -1.74}, "Si-rich": {"Ni": -0.58, "Si": 0.0}}}, "sites": {"on the Ni site": {"solution energy, eV": {"against pure Ni": {"r²SCAN": 0.78, "PBEsol": 0.81, "RPBE": 0.59, "optB86b-vdW": 0.59}, "Ni-rich": {"r²SCAN": 0.78, "PBEsol": 0.81, "RPBE": 0.59, "optB86b-vdW": 0.59}, "Si-rich": {"r²SCAN": 0.2, "PBEsol": 0.1, "RPBE": 0.02, "optB86b-vdW": -0.01}}, "agreement": "r²SCAN, PBEsol, RPBE and optB86b-vdW put its value against pure Ni from 0.59 to 0.81 eV, a spread of 28% of r²SCAN's value.", "in r²SCAN": {"guest's nearest atoms' distances, Å": {"Ni": [2.52, 2.52, 2.52, 2.52, 2.52, 2.52, 2.52, 2.52], "Si": [2.68, 2.68, 2.68, 2.68]}, "guest's Bader charge, e": 1.53, "guest's Bader volume, Å³": 11.2, "guest's moment, μB": 0.0, "relaxation volume, Å³": 12.7, "those distances in the perfect crystal, Å": {"Si": [2.45, 2.45, 2.45, 2.45], "Ni": [2.45, 2.45, 2.45, 2.45, 2.45, 2.45, 2.45, 2.45]}, "guest's distance from the site, Å": 0.0, "largest move of a host atom, Å": 0.23, "strain energy of the fixed cell, eV": 0.11, "atoms around the guest (x y z from it, Å)": "Ni -1.78 0.00 1.78; Ni -1.78 0.00 -1.78; Ni 0.00 -1.78 1.78; Ni 1.78 0.00 1.78; Ni 0.00 1.78 1.78; Ni 1.78 0.00 -1.78; Ni 0.00 1.78 -1.78; Ni 0.00 -1.78 -1.78; Si -1.89 1.89 0.00; Si -1.89 -1.89 0.00; Si 1.89 1.89 0.00; Si 1.89 -1.89 0.00; Ni -3.41 0.00 0.00; Ni 0.00 -3.41 0.00; Ni 0.00 3.42 0.00; Ni 3.42 0.00 0.00; Ni 0.00 0.00 3.46; Ni 0.00 0.00 -3.46"}}, "on the Si site": {"solution energy, eV": {"against pure Si": {"r²SCAN": 0.53, "PBEsol": 0.67, "RPBE": 0.4, "optB86b-vdW": 0.31}, "Ni-rich": {"r²SCAN": -1.21, "PBEsol": -1.44, "RPBE": -1.3, "optB86b-vdW": -1.49}, "Si-rich": {"r²SCAN": 0.53, "PBEsol": 0.67, "RPBE": 0.4, "optB86b-vdW": 0.31}}, "agreement": "r²SCAN, PBEsol, RPBE and optB86b-vdW put its value against pure Si from 0.31 to 0.67 eV, a spread of 68% of r²SCAN's value.", "in r²SCAN": {"guest's nearest atoms' distances, Å": {"Ni": [2.54, 2.54, 2.54, 2.54, 2.54, 2.54, 2.54, 2.54, 2.54, 2.54, 2.54, 2.54]}, "guest's Bader charge, e": 1.56, "guest's Bader volume, Å³": 11.2, "guest's moment, μB": -0.02, "relaxation volume, Å³": 9.0, "those distances in the perfect crystal, Å": {"Ni": [2.45, 2.45, 2.45, 2.45, 2.45, 2.45, 2.45, 2.45, 2.45, 2.45, 2.45, 2.45]}, "guest's distance from the site, Å": 0.0, "largest move of a host atom, Å": 0.09, "strain energy of the fixed cell, eV": 0.05, "atoms around the guest (x y z from it, Å)": "Ni 0.00 -1.79 1.79; Ni -1.79 -1.79 0.00; Ni -1.79 0.00 1.79; Ni 1.79 -1.79 0.00; Ni -1.79 1.80 0.00; Ni -1.79 0.00 -1.79; Ni 1.80 0.00 1.79; Ni 0.00 1.80 1.79; Ni 0.00 -1.79 -1.80; Ni 1.79 1.79 0.00; Ni 0.00 1.80 -1.79; Ni 1.79 0.00 -1.79; Si 0.00 -3.43 0.00; Si -3.43 0.00 0.00; Si 0.00 0.00 3.43; Si 3.43 0.00 0.00; Si 0.00 3.43 0.00; Si 0.00 0.00 -3.43"}}}, "compared": {"Ni-rich": {"lowest of these sites": {"r²SCAN": "Si site", "PBEsol": "Si site", "RPBE": "Si site", "optB86b-vdW": "Si site"}, "each route's highest saddle over the guest on its lowest site, eV": {"by Ni vacancies": {"r²SCAN": 4.29, "PBEsol": 4.67, "RPBE": 3.85, "optB86b-vdW": 4.26}}}, "Si-rich": {"lowest of these sites": {"r²SCAN": "Ni site", "PBEsol": "Ni site", "RPBE": "Ni site", "optB86b-vdW": "Ni site"}, "each route's highest saddle over the guest on its lowest site, eV": {"by Ni vacancies": {"PBEsol": 1.71, "RPBE": 1.4, "optB86b-vdW": 1.57}}}}, "notes_on_the_results": {"doubts": ["The route by Ni vacancies has doubts, which its own record lists."]}, "run_times": ["r²SCAN relaxation of the perfect supercell, in our DFT code (108 atoms): 38 s on 16 vCPUs (AMD EPYC).", "r²SCAN single points at the full cutoff, on the fine mesh with a search for lower electronic states, and on the coarse mesh, in our DFT code, 3 runs (108 atoms): 45 to 80 s each on one H100.", "single points in PBEsol, RPBE, optB86b-vdW, in our DFT code, 3 runs (108 atoms): 10 to 33 s each on one H100.", "relaxations of a reference crystal or molecule in each functional, in our DFT code, 8 runs (1 to 8 atoms): 6 to 22 s each on 8 vCPUs (AMD EPYC).", "a search for single sites' forms with the learned potential PET-MAD-S 1.6, which only proposes structures, 2 runs (108 atoms): 87 to 96 s each on 4 vCPUs (AMD EPYC).", "r²SCAN relaxations of one site, in our DFT code, 2 runs (108 atoms): 56 to 67 s each on 8 vCPUs (AMD EPYC 9755)."]}